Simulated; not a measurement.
{"formula": "Cu2InAlTe4", "space_group": "I-42m", "property": "point defect", "of": {"defect": "Al on In's site"}, "method": {"name": "r²SCAN+rVV10 supercell at one k-point, searched from several starting structures in PBEsol, corrected for its size, and set against HSE06's band edges", "program": "VASP 6.6.1, with our DFT code for the band edges and the permittivity, and pydefect 0.10.1 for the correction"}, "notes": ["Charges from +2 to −2 were calculated, in a supercell of 48 atoms whose images lie 11.4 Å apart. There, at one mean-value k-point, away from Γ, VASP relaxed 14 defect structures with PBEsol, and then, with r²SCAN+rVV10, the best at each charge that the defect held. A relaxation stops, often at its first step in the second functional, once it is predicted to gain under 4 meV more in the first or 8 meV in the second, and that gain is counted. One that runs out of steps may have up to 50 meV left. The size correction (after Kumagai and Oba) uses a static permittivity of 11.5 to 12.0 by axis.", "An electron that might trap itself beside it wasn't sought. Only the nearest neighbours are listed, so longer bonds may be left out.", "The remaining notes are on the crystal's structure and ground state.", "r²SCAN+rVV10 puts Cu's and Ag's filled d levels too high, so such a compound's gap is typically 0.6 to 1.1 eV too narrow, and can close.", "With spin–orbit coupling a gap in r²SCAN+rVV10 is usually too narrow, so it needn't be nearer the real one than the gap without."], "structure": {"cell": {"a": 6.1, "c": 12.197}, "sites": [["Cu", "4d", 0, 0.5, 0.25], ["In", "2a", 0, 0, 0], ["Al", "2b", 0, 0, 0.5], ["Te", "8i", 0.2372, 0.2372, 0.3638]], "relaxed_in": "r²SCAN+rVV10", "starting_structure": "a calculated one from the Alexandria database"}, "values": {"host_band_gap_eV": 1.19, "stable_charges": [0], "transition_levels": [], "formation_energy_with_fermi_level_at_valence_band_top_eV": {"0": 0.07}, "formation_energy_with_fermi_level_in_mid_gap_eV": 0.07, "growth_for_these_energies": {"favours_the_defect": "most", "chemical_potentials_from_elements_at_0_K_eV": {"Al": -1.31, "In": -1.05}, "in_equilibrium_with": ["solid CuAlTe₂ from the Materials Project", "solid CuInTe₂ from the Materials Project"]}}, "ground_state": {"method": "r²SCAN+rVV10", "program": "our DFT code", "energy_above_hull_meV_per_atom": 3, "magnetic_order": "none"}, "notes_on_the_results": {"notes": ["Aligned by the mean electrostatic potential, HSE06's valence-band top lies 0.45 eV below r²SCAN+rVV10's, and its conduction-band bottom 0.09 eV above r²SCAN+rVV10's, whose gap is 0.65 eV with the supercell's settings. These values leave out spin–orbit coupling, which narrows the ground state's gap by 0.16 eV. Unless it is said below, a deep level stays put while those edges move, so its depth changes by that edge's shift.", "The defect is neutral at every Fermi level, with no level in the gap.", "At a charge of 0, it has 4 Te at 2.65 Å, where In had 4 Te at 2.81 Å.", "These energies put the crystal 3 meV per atom above its competing phases of other formulas, which is within the functional's error, so it is taken as level with them, which narrows the chemical potentials' range or fixes them."], "on_the_method": {"known_error": "This sort of defect wasn't checked systematically, but donors' levels deeper than 0.1 eV were 0.4 eV from measured ones on average, and anion vacancies' 0.6 eV; formation energies were 0.5 eV off for Schottky and Frenkel pairs, nearly all in halides, and a like calculation of neutral oxygen vacancies was 0.8 eV off."}}, "run_times": {"this_property": ["Our DFT code, r²SCAN single point, 2 runs (8 atoms): 9 s (75 k-points) and 13 s (200 k-points) on 4 vCPUs (AMD EPYC).", "Our DFT code, r²SCAN single point with band energies, 3 runs (8 atoms): from 9 s (5×5×5 k-mesh, bands at 7 k-points) to 28 s (5×5×5 k-mesh, bands at 70 k-points) on 4 vCPUs, summing to 46 s.", "Our DFT code, HSE06 single point with band energies (8 atoms, 75 k-points, bands at 2 k-points): 67 s on 16 vCPUs (AMD EPYC).", "Our DFT code, r²SCAN DFPT Γ-point phonons, permittivity and Born charges with their ground state (8 atoms, 200 k-points, further k-points of its own for the field's response): 75 s on 16 vCPUs (AMD EPYC).", "pydefect, finite-size charge corrections, 11 runs: 2 to 3 s each on 4 vCPUs (AMD EPYC), summing to 29 s.", "Its runs, timed or not, include those on the perfect crystal, and any on an element, but not those behind its hull of competing phases."]}}